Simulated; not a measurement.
{"formula": "SrCuVO4(OH)", "space_group": "P2_12_12_1", "property": "relaxed structure and formation energy", "method": {"name": "r²SCAN+U (U = 3 eV on Cu and 1 eV on V)", "program": "dft", "known_error": "On oxides, oxysalts and halides of mono- and divalent Cu in our tests, each left out of the fit of its elements' energies, it missed measured formation enthalpies by 0.02 eV per atom on average. Its competing phases and elements may have used any of our builds. Put on one zero, their energies agreed within 0.13 meV per atom in nine of ten, but about one magnetic run in fifty ended in another state."}, "notes": ["A learned potential took the relaxation's first steps, and DFT finished it. No distortion of lower symmetry was looked for, except any that an order of spins or orbitals brings, so the crystal may be unstable against one.", "The hull is built from a list of measured and predicted phases of these elements, in the same method. Most of those were relaxed by a learned potential and then loosely by DFT, which in a few left the potential's cell as it was.", "The energies of the metals with a U, and of O₂, F₂ and Cl₂, each have a shift that is fitted to measured formation enthalpies.", "A label such as O1 counts that element's sites, in the structure's order.", "Our list of phases has no other structure of this formula, so none was compared.", "Its gap is called direct or indirect in the zone of the magnetic cell, which is twice as large as the crystal's primitive cell and folds its bands.", "In our tests on ten oxides and oxychlorides of divalent Cu, the gap in r²SCAN with a U missed measured ones by 0.4 eV on average, and was from 1.0 too narrow to 0.4 too wide.", "r²SCAN+U can choose the wrong magnetic order, or give one to a crystal that really has none."], "caution": "Some of these results are doubtful; see the notes after them.", "values": {"formation_energy_eV_per_atom": -2.187, "energy_above_hull_meV_per_atom": 0, "band_gap_eV": 2.33, "gap_is_direct": true, "least_direct_gap_eV": 2.33, "density_g_per_cm3": 4.39, "volume_Å3_per_atom": 11.89, "magnetic_order": "antiferromagnetic", "kind_of_order_is_decided_in_this_method": true, "net_moment_μB_per_formula_unit": 0.0, "dimensions_of_bonding": 3, "is_polar": false, "nearest_neighbours_Å": {"O–H": 0.98, "V–O": 1.7, "Cu–O": 1.91, "Sr–O": 2.51}, "neighbours": {"Sr": "8 O at 2.51 to 2.74 Å", "Cu": "6 O (4 at 1.91 to 2.06 and 2 at 2.39 to 2.48 Å) [CuO₆ octahedron, uneven bonds, angles 84 to 98°]", "V": "4 O (3 at 1.70 and 1 at 1.78 Å) [VO₄ tetrahedron, angles 104 to 114°]", "O1": "1 H at 0.98 Å, 2 Cu at 1.91 Å (Cu–O–Cu 101°) and 1 Sr at 2.57 Å", "O2": "1 V at 1.78 Å, 2 Cu at 2.06 Å and 1 Sr at 2.69 Å", "O3": "1 V at 1.70 Å and 2 Sr at 2.62 and 2.74 Å", "O4 and O5": "1 V at 1.70 Å, 1 Cu at 2.39 to 2.48 Å and 2 Sr at 2.51 to 2.61 Å", "H": "1 O at 0.98 Å, facing 1 O at 1.75 Å (O–H···O 172°)"}, "shortest_distances_of_other_pairs_Å": {"Cu–Cu": 2.94, "Sr–V": 3.32, "Cu–V": 3.45, "Sr–Cu": 3.53}, "lowest_mixture_of_other_formulas": [{"formula": "Sr2V2O7", "space_group": "P-1", "share_of_atoms": 0.611, "formation_energy_eV_per_atom": -2.94, "structure_is_from": "the Materials Project"}, {"formula": "CuO", "space_group": "C2/c", "share_of_atoms": 0.222, "formation_energy_eV_per_atom": -0.813, "structure_is_from": "the Materials Project"}, {"formula": "H2O", "space_group": "Cmc2_1", "share_of_atoms": 0.167, "formation_energy_eV_per_atom": -1.094, "structure_is_from": "the Materials Project"}], "energy_above_that_mixture_meV_per_atom": -27}, "structure": {"cell": {"a": 5.886, "b": 7.553, "c": 9.631}, "sites": [["Sr", "4a", 0.0231, 0.1347, 0.1735], ["Cu", "4a", 0.2499, 0.2536, 0.4996], ["V", "4a", 0.0109, 0.6105, 0.6696], ["O", "4a", 0.0026, 0.1085, 0.4391], ["O", "4a", 0.0041, 0.9283, 0.9468], ["O", "4a", 0.0573, 0.7879, 0.5654], ["O", "4a", 0.2351, 0.1343, 0.7398], ["O", "4a", 0.239, 0.6052, 0.7776], ["H", "4a", 0.0111, 0.9959, 0.4897]], "relaxed_in": "r²SCAN+U (U = 3 eV on Cu and 1 eV on V)", "before_relaxation": {"source": "a calculated one from the Materials Project", "space_group": "P2_12_12_1", "cell": {"a": 5.946, "b": 7.625, "c": 9.863}, "sites": [["Sr", "4a", 0.0214, 0.1352, 0.1733], ["Cu", "4a", 0.249, 0.2525, 0.4995], ["V", "4a", 0.0099, 0.6094, 0.666], ["O", "4a", 0.0008, 0.1106, 0.4363], ["O", "4a", 0.0034, 0.9249, 0.9509], ["O", "4a", 0.052, 0.7898, 0.5618], ["O", "4a", 0.2374, 0.1297, 0.7436], ["O", "4a", 0.2414, 0.6044, 0.7721], ["H", "4a", 0.0078, 0.9973, 0.4859]]}}, "notes_on_the_results": {"notes": ["Through its 8 O, Sr shares edges with 2 Sr, 4 Cu and 2 V, and corners with 2 Sr and 3 V. Through its 6 O, Cu shares edges with 4 Sr and 2 Cu, and corners with 4 V. Through its 4 O, V shares edges with 2 Sr, and corners with 3 Sr and 4 Cu.", "The formation energy is relative to fcc Sr (ferromagnetic in r²SCAN, unlike the real metal; the moments lower that metal by about 8 meV per Sr atom), Cu's fitted energy, V's fitted energy, O₂'s fitted energy and H₂ molecules.", "The relaxed crystal is itself among the listed phases, one from the Materials Project, and the Materials Project or the COD lists a sample in its space group.", "Occupations of the d shells' natural orbitals, out of 1 for each spin, with U = 3 eV on Cu and 1 eV on V: Cu, majority 1.00 × 3, 0.99 × 2 and minority 1.00 × 3, 0.99, 0.31; V, 0.36 × 2, 0.34, 0.30, 0.29 in both spins.", "The electrons with a U may settle in several states, and this is the lowest that a search found in this cell."]}, "run_times": {"relaxation_and_ground_state": ["The learned potential PET-OMat, first guess at the structure, which DFT may not use (36 atoms): 14 s on 4 vCPUs (AMD EPYC).", "r²SCAN+U single point, 5 runs (36 atoms, 24 k-points): from 22 s (light settings) to 57 s (spin-polarised) on 4 vCPUs (AMD EPYC), summing to 3.5 min.", "r²SCAN+U single point, 21 runs (spin-polarised): from 17 s (36 atoms, 24 k-points, light settings) to 1.8 min (72 atoms, 48 k-points) on 16 vCPUs (AMD EPYC), summing to 13 min.", "r²SCAN+U search for the lowest filling of the orbitals (36 atoms, 8 k-points, spin-polarised, light settings): 43 s on 4 vCPUs (AMD EPYC).", "r²SCAN+U search for the lowest filling of the orbitals (72 atoms, 4 k-points, spin-polarised, light settings): 50 s on 16 vCPUs (AMD EPYC).", "r²SCAN+U relaxation (36 atoms, 24 k-points, spin-polarised, 7 steps): 37 s on 16 vCPUs (AMD EPYC).", "r²SCAN+U single point with band energies, 2 runs (72 atoms, 48 k-points, spin-polarised): 2.0 min (bands at 5 k-points) and 4.0 min (bands at 58 k-points) on 16 vCPUs (AMD EPYC).", "Together these used 5.8 vCPU-hours."]}}